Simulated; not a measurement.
{"formula": "Nd2SiO4Se", "space_group": "Pbcm", "property": "relaxed structure and formation energy", "method": {"name": "r²SCAN", "program": "our DFT code", "known_error": "On compounds of trivalent lanthanides with 4f in the core in our tests, it missed measured volumes by 1.5% and five formation enthalpies by 0.1 eV per atom on average. Its competing phases and elements may have used one too. Put on one zero, their energies agreed within 0.13 meV per atom in nine of ten, but about one magnetic run in fifty ended in another state."}, "notes": ["A learned potential took the relaxation's first steps, and DFT finished it. No distortion of lower symmetry was looked for, except any that an order of spins or orbitals brings, so the crystal may be unstable against one.", "The hull is built from a list of measured and predicted phases of these elements, in the same method. Most of those were relaxed by a learned potential and then loosely by DFT, which in a few left the potential's cell as it was.", "A label such as Nd1 counts that element's sites, in the structure's order.", "Our list of phases has no other structure of this formula, so none was compared.", "Nd is calculated as trivalent, with its 4f electrons held in the core, so their moment and levels are left out. Its PAW file is pslibrary's, regenerated with an added f projector that was set by agreement with VASP.", "Holding 4f in the core leaves false steps in formation energy from one lanthanide to the next. In our tests against measurement, and relative to La₂O₃, the sesquioxides in plain r²SCAN are bound too weakly by 0.4 eV for each Pr, 0.25 for Nd and 0.1 for Sm, and too strongly by up to 0.1 for Tb to Er and 0.2 for Tm. Gd's and Lu's, with 4f in the valence, are 0.15 and 0.2 too weak on that scale. The steps are smaller in alloys. The energy above the hull mostly cancels these steps. A frozen 4f shell overstates the lanthanides' contraction. In our r²SCAN tests against measured cells, insulators' volumes were typically 2% too large with Pr or Nd and 1 to 2% too small with Dy to Tm, against 0.5% too large with Y, La or Lu.", "The gap in r²SCAN is usually too narrow, but the 4f levels that are left out, above all Pr's and Tb's, can really lie inside a wide gap, and make the real one narrower still."], "structure": {"cell": {"a": 6.204, "b": 7.197, "c": 11.054}, "sites": [["Nd", "4c", 0.1079, 0.25, 0], ["Nd", "4d", 0.3718, 0.5352, 0.25], ["Si", "4c", 0.612, 0.25, 0], ["O", "8e", 0.2309, 0.5753, 0.0324], ["O", "8e", 0.4511, 0.2341, 0.6173], ["Se", "4d", 0.0781, 0.8895, 0.25]], "relaxed_in": "r²SCAN", "before_relaxation": {"source": "a calculated one from the Materials Project", "space_group": "Pbcm", "cell": {"a": 6.251, "b": 7.24, "c": 11.129}, "sites": [["Nd", "4c", 0.1095, 0.25, 0], ["Nd", "4d", 0.3694, 0.5347, 0.25], ["Si", "4c", 0.6143, 0.25, 0], ["O", "8e", 0.228, 0.5746, 0.0322], ["O", "8e", 0.4529, 0.2345, 0.6177], ["Se", "4d", 0.0734, 0.8835, 0.25]]}}, "values": {"formation_energy_eV_per_atom": -3.277, "energy_above_hull_meV_per_atom": 0, "band_gap_eV": 3.11, "gap_is_direct": false, "least_direct_gap_eV": 3.15, "density_g_per_cm3": 6.18, "volume_Å3_per_atom": 15.42, "magnetic_order_without_4f_moments": "none", "dimensions_of_bonding": 3, "is_polar": false, "nearest_neighbours_Å": {"Si–O": 1.63, "Nd–O": 2.47, "Nd–Se": 2.98}, "neighbours": {"Nd1": "6 O (2 at 2.48, 2 at 2.49 and 2 at 2.50 Å), 2 Si at 3.08 and 3.13 Å and 2 Se at 3.16 Å [2 more Se at 3.79 Å]", "Nd2": "6 O (2 at 2.47, 2 at 2.48 and 2 at 2.58 Å), 3 Se (1 at 2.98, 1 at 3.13 and 1 at 3.57 Å) and 2 Si at 3.17 Å", "Si": "4 O (2 at 1.63 and 2 at 1.64 Å) [SiO₄ tetrahedron, angles 104 to 119°]", "O1": "1 Si at 1.63 Å and 3 Nd (1 at 2.48, 1 at 2.49 and 1 at 2.58 Å)", "O2": "1 Si at 1.64 Å and 3 Nd (1 at 2.47, 1 at 2.48 and 1 at 2.50 Å)", "Se": "5 Nd (4 at 2.98 to 3.16 and 1 at 3.57 Å)"}, "shortest_distances_of_other_pairs_Å": {"Nd–Nd": 3.81, "Si–Si": 3.86}, "lowest_mixture_of_other_formulas": [{"formula": "Nd4Si2O7Se3", "space_group": "I4_1/amd", "share_of_atoms": 0.5, "formation_energy_eV_per_atom": -3.089, "structure_is_from": "the Materials Project"}, {"formula": "Nd2Si2O7", "space_group": "P2_1/c", "share_of_atoms": 0.344, "formation_energy_eV_per_atom": -3.446, "structure_is_from": "the Materials Project"}, {"formula": "Nd2O2Se", "space_group": "P-3m1", "share_of_atoms": 0.156, "formation_energy_eV_per_atom": -3.303, "structure_is_from": "the Materials Project"}], "energy_above_that_mixture_meV_per_atom": -32}, "measured": ["Measured: density 6.246 g/cm³ (orthorhombic, 111 K, calculated from X-ray cell).", "Measured: density 6.246 g/cm³ (orthorhombic, 111 K, X-ray density)."], "notes_on_the_results": {"notes": ["Through its 6 O and 2 Se, Nd1 shares faces with 2 Nd, edges with 4 Nd and 2 Si, and corners with 6 Nd and 2 Si. Through its 6 O and 3 Se, Nd2 shares faces with 4 Nd, edges with 2 Nd and 2 Si, and corners with 8 Nd and 2 Si. Through its 4 O, Si shares edges with 4 Nd, and corners with 4 Nd.", "The formation energy is relative to double hcp Nd, diamond Si, O₂ molecules and trigonal Se.", "The relaxed crystal is itself among the listed phases, one from the Materials Project, and the Materials Project or the COD lists a sample in its space group.", "No moments survive from a start with parallel spins.", "The band gap is indirect, from a point near k = (0.18, 0, 0) to the zone-boundary point k = (0.5, 0, 0). The least direct gap lies at the zone-boundary point k = (0.5, 0, 0). Here k is in the reciprocal axes of the conventional cell."]}, "run_times": {"relaxation_and_ground_state": ["The learned potential PET-OMat, first guess at the structure, which DFT may not use (32 atoms): 15 s on 4 vCPUs (Intel Xeon).", "Our DFT code, r²SCAN single point (32 atoms, 24 k-points, spin-polarised): 43 s on 4 vCPUs (AMD EPYC).", "Our DFT code, r²SCAN single point (32 atoms, 72 k-points): 15 s on 16 vCPUs (AMD EPYC).", "Our DFT code, r²SCAN relaxation (32 atoms, 24 k-points, 6 steps): 17 s on 16 vCPUs (AMD EPYC).", "Our DFT code, r²SCAN single point with band energies, 2 runs (32 atoms, 24 k-points): 16 s (bands at 32 k-points) and 28 s (bands at 59 k-points) on 16 vCPUs (AMD EPYC).", "Together these used 24 vCPU-minutes."]}}